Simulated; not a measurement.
{"formula": "IrS2Br", "space_group": "R-3m", "property": "spin–orbit splittings at the band edges", "method": {"name": "r²SCAN with spin–orbit coupling", "program": "dft", "known_error": "In our tests on 11 semiconductors with no atom heavier than tellurium, r²SCAN's split-off energies were typically 5% under the measured ones (in Carrier and Wei, arXiv:cond-mat/0403409), while its gaps are usually too narrow, and its spin splittings have had only one test against measurement (Sakano et al., arXiv:1205.3005)."}, "notes": ["The bands, and so the gap, were made self-consistent with spin–orbit coupling, with no atom moved.", "The crystal has an inversion, which with time reversal keeps every level twofold, so no band's spins are split.", "Coordinates of k are in the reciprocal axes of the conventional cell."], "caution": "The crystal's structure or ground state is in some doubt; see the notes after the results.", "structure": {"cell": {"a": 3.65, "c": 21.45}, "sites": [["Ir", "3a", 0, 0, 0], ["S", "6c", 0, 0, 0.3849], ["Br", "3b", 0, 0, 0.5]], "relaxed_in": "r²SCAN", "starting_structure": "a calculated one from the Alexandria database"}, "values": {"r²SCAN_gap_without_the_coupling_eV": 0.86, "r²SCAN_gap_with_the_coupling_eV": 0.9, "valence_top_at": "near k = (0.16, 0, 0.17)", "conduction_bottom_at": "near k = (0.36, 0, 0.83)", "valence_spin_splitting_meV": 0, "valence_spin_splitting_coefficient_α_eV_Å": 0, "conduction_spin_splitting_meV": 0, "conduction_spin_splitting_coefficient_α_eV_Å": 0}, "ground_state": {"method": "r²SCAN", "program": "dft", "energy_above_hull_meV_per_atom": 74, "magnetic_order": "none"}, "notes_on_the_results": {"notes": ["Without the coupling, neither edge is a threefold level that lies clear of the other bands, so no split-off energy is given.", "The remaining notes are on the crystal's structure and ground state.", "In our tests on compounds of Rh, Ir, Pd, Pt or Au with oxygen or a halogen, so narrow a gap in r²SCAN was typically 45 to 65% narrower than HSE06's, which may itself be too wide."]}, "run_times": {"this_property": ["r²SCAN+SOC single point with band energies (4 atoms, 242 k-points, with a search for the band edges over many further k-points): 6 s on 16 vCPUs (Intel Xeon)."]}}